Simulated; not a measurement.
{"formula": "Li2SeO4·H2O", "space_group": "P2_1", "property": "spin–orbit splittings at the band edges", "method": {"name": "r²SCAN with spin–orbit coupling", "program": "dft", "known_error": "In our tests on 11 semiconductors with no atom heavier than tellurium, r²SCAN's split-off energies were typically 5% under the measured ones (in Carrier and Wei, arXiv:cond-mat/0403409), while its gaps are usually too narrow, and its spin splittings have had only one test against measurement (Sakano et al., arXiv:1205.3005)."}, "notes": ["The bands, and so the gap, were made self-consistent with spin–orbit coupling, with no atom moved.", "Coordinates of k are in the reciprocal axes of the conventional cell.", "The remaining notes are on the crystal's structure and ground state.", "The gap in r²SCAN is typically 20 to 30% too narrow, by our tests."], "structure": {"cell": {"a": 5.568, "b": 4.955, "c": 8.501, "beta": 107.4}, "sites": [["Li", "2a", 0.058, 0, 0.3989], ["Li", "2a", 0.1823, 0.4905, 0.0023], ["H", "2a", 0.4462, 0.0901, 0.3113], ["H", "2a", 0.4775, 0.1834, 0.4863], ["Se", "2a", 0.2175, 0.9916, 0.7931], ["O", "2a", 0.0564, 0.8702, 0.6121], ["O", "2a", 0.1089, 0.8613, 0.9366], ["O", "2a", 0.1736, 0.3209, 0.7909], ["O", "2a", 0.4163, 1.0303, 0.4127], ["O", "2a", 0.4862, 0.4131, 0.1726]], "relaxed_in": "r²SCAN", "starting_structure": "a calculated one from the Materials Project"}, "values": {"r²SCAN_gap_without_the_coupling_eV": 5.06, "r²SCAN_gap_with_the_coupling_eV": 5.06, "valence_top_at": "near k = (0, 0.33, 0)", "conduction_bottom_at": "Γ", "valence_spin_splitting_meV": 0, "conduction_spin_splitting_meV": 0, "conduction_spin_splitting_coefficient_α_eV_Å": "under 0.05"}, "ground_state": {"method": "r²SCAN", "program": "dft", "energy_above_hull_meV_per_atom": 6, "magnetic_order": "none"}, "notes_on_the_results": {"notes": ["Without the coupling, neither edge is a threefold level that lies clear of the other bands, so no split-off energy is given.", "Spins at the valence edge: the band's two branches lie within 1 meV of each other. The edge is a valley away from the k-points at which time reversal makes them meet, so it has no linear coefficient.", "Spins at the conduction edge: the band's two branches lie within 1 meV of each other. Near Γ they have no splitting that is linear in k, or one with a coefficient under 0.05 eV Å."]}, "run_times": {"this_property": ["r²SCAN+SOC single point with band energies (20 atoms, 36 k-points, with a search for the band edges over many further k-points): 47 s on 16 vCPUs (AMD EPYC)."]}}